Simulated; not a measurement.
{"formula": "MoF3", "space_group": "Pm-3m", "property": "band gap", "method": {"name": "HSE06, without phonons or spin–orbit coupling", "program": "dft", "known_error": "In our one test on a magnet of a 4d or 5d metal HSE06's gap was about 2 eV wider than the measured one, and in 44 magnetic insulators of 3d metals it missed by 0.7 eV on average."}, "notes": ["Those differ slightly, which adds to the error of any difference between the runs, and can by itself fail a check.", "Whether the gap is direct is judged in the zone of the magnetic cell, which is twice as large as the crystal's primitive cell and folds its bands.", "Excitations within a partly filled d shell can absorb light far below this gap.", "An atomic sphere holds only a third to three quarters of a 4d or 5d ion's spin.", "The remaining notes are on the crystal's structure and ground state.", "A real form can lie above another if it is made at high pressure or temperature. DFT can also misrank two forms, as r²SCAN puts rutile above anatase, and hcp Co above bcc.", "The gap in r²SCAN+U may be too narrow, but a U on Mo or W can also open a gap in a crystal that is really a metal.", "r²SCAN+U can choose the wrong magnetic order, or give one to a crystal that really has none."], "values": {"band_gap_eV": 4.06, "gap_type": "indirect", "least_direct_gap_eV": 4.09, "sizes_of_the_largest_moments_within_atomic_spheres_μB": {"Mo": 1.73}}, "measured": ["Measured on MoF3 (rhombohedral VF3 type, R-3c): ordered moment 3 μB (for Mo, approximate, neutron diffraction).", "Measured on MoF3 (distorted ReO3 type, R-3c): ordered moment 3 μB (for Mo)."], "structure": {"cell": {"a": 4.11}, "sites": [["Mo", "1a", 0, 0, 0], ["F", "3d", 0.5, 0, 0]], "relaxed_in": "r²SCAN+U (U = 2.7 eV on Mo)", "starting_structure": "a calculated one from the Materials Project"}, "ground_state": {"method": "r²SCAN+U", "program": "dft", "energy_above_hull_meV_per_atom": 28, "band_gap_eV": 4.14, "magnetic_order": "antiferromagnetic"}, "notes_on_the_results": {"notes": ["The remaining notes are on the crystal's structure and ground state.", "The crystal lies 28 meV per atom above another structure of this formula, a measured one (COD 4124659) in space group R-3c."]}, "run_times": {"this_property": ["HSE06 single point (8 atoms, 4×4×4 k-mesh, spin-polarised): 7 s on 16 vCPUs (AMD EPYC).", "PBEsol+U single point (8 atoms, 16 k-points, spin-polarised): 3 s on 4 vCPUs (AMD EPYC 9R45).", "HSE06 single point (8 atoms, 4×4×4 k-mesh, spin-polarised): 14 s on 16 vCPUs (AMD EPYC).", "Together these used 5.8 vCPU-minutes."]}}